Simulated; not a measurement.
{"formula": "LaAcH6", "space_group": "R-3m", "property": "orbital make-up of the electronic states", "method": {"name": "r²SCAN, with Löwdin's projections of the states", "program": "our DFT code", "known_error": "In our tests on 61 crystals, our DFT code and VASP agreed within 0.05 eV on a centre and 1 point on a share nine times in ten, but another choice of orbitals often changes a share by 10 to 60% of itself, and typically moves a centre by 0.1 eV, or by 0.3 for an early metal's d and 0.7 for a metal's p."}, "notes": ["Our DFT code projects the states on free atoms' orbitals, made orthogonal by Löwdin's method, and our own script averages over energy, so counts and shares are approximate.", "A shell's centre is the mean energy of the middle 80% of its filled states, over all its element's atoms, and its marks are the means around their 10% and 90% points. Its count includes its share of the bonds, so a formally empty shell has one too.", "Energies are from the valence-band top, and states are counted down to −12 eV, or −17 for La 5d and Ac 6d. A shell may have gaps between its marks, so its centre is a mean and needn't be a level. Weight in a distant band can pull a mark far out, and the centre too.", "The shares of the highest filled and the lowest empty state are means over any states that are degenerate with them. Those within 0.3 eV can differ, since a flatter band nearby can outweigh that state.", "The rest of the states lies in shells that aren't named, such as most elements' outer s, or in no orbital, as between the atoms. Most metals' empty p shells aren't projected on, so their neighbours' counts and shares take in part of that weight.", "The d shells of La and Ac are wide enough to take in part of the neighbours' states, so their weight in the filled states can be too high.", "The f shell of La is empty in the free atom, so its count is mixed in from other states, and its weight in the filled states depends much on the projection.", "The f shell of Ac is empty in the free atom, so its count is mixed in from other states, and its weight in the filled states depends much on the projection.", "r²SCAN puts the empty f levels of La too low, so their share of the lowest empty states can be too high.", "The values leave out spin–orbit coupling."], "structure": {"cell": {"a": 4.028, "c": 19.736}, "sites": [["La", "3a", 0, 0, 0], ["Ac", "3b", 0, 0, 0.5], ["H", "6c", 0, 0, 0.1219], ["H", "6c", 0, 0, 0.2497], ["H", "6c", 0, 0, 0.3721]], "relaxed_in": "r²SCAN", "starting_structure": "a calculated one from the Alexandria database"}, "values": {"filled_shells": {"La 5d": {"electrons_per_atom": 1.7, "centre_eV": -4.73, "lower_mark_eV": -5.8, "upper_mark_eV": -3.3}, "La 4f": {"electrons_per_atom": 0.2, "centre_eV": -3.39, "lower_mark_eV": -4.7, "upper_mark_eV": -1.8}, "Ac 6d": {"electrons_per_atom": 1.8, "centre_eV": -4.81, "lower_mark_eV": -6.5, "upper_mark_eV": -3.3}, "Ac 5f": {"electrons_per_atom": 0.5, "centre_eV": -3.76, "lower_mark_eV": -5.1, "upper_mark_eV": -2.2}, "H 1s": {"electrons_per_atom": 1.1, "centre_eV": -4.47, "lower_mark_eV": -6.0, "upper_mark_eV": -2.7}}, "shares_within_0.3_eV_of_the_valence_band_top_percent": {"H 1s": 92, "La 4f": 3, "Ac 5f": 2, "La 5d": 1, "Ac 6d": 1, "the rest": 1}, "shares_within_0.3_eV_of_the_conduction_band_bottom_percent": {"La 5d": 66, "Ac 6d": 27, "La 4f": 5, "Ac 5f": 1, "the rest": 1}, "shares_of_the_highest_filled_state_percent": {"H 1s": 99, "the rest": 1}, "shares_of_the_lowest_empty_state_percent": {"La 5d": 83, "Ac 6d": 16, "the rest": 1}}, "ground_state": {"method": "r²SCAN", "program": "our DFT code", "energy_above_hull_meV_per_atom": 10, "magnetic_order": "none"}, "notes_on_the_results": {"notes": ["The remaining notes are on the crystal's structure and ground state.", "At its size, the gap in r²SCAN is typically 20 to 40% too narrow, by our tests, and can be under half the real one."]}, "run_times": {"this_property": ["Our DFT code, r²SCAN single point with density of states (8 atoms, 9×9×9 k-mesh, 16×16×16 k-mesh for the density of states): 20 s on 16 vCPUs (Intel Xeon)."]}}